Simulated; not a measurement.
{"molecule": "HfF4(CO)", "what": "How carbonyltetrafluorohafnium ionises, takes up an electron and breaks into ions, in the gas", "formula": "CF4HfO", "ligands": {"CO": "carbonyl"}, "about": "Each species is calculated as one molecule in vacuum, in its lowest form found. Molecules are chosen to fill series, and some have never been made.", "series": ["The ions of MF4(CO), in the gas", "The ions of Hf(CO)X4, in the gas", "The ions of HfF4L (L neutral), in the gas", "Ions by the loss of F from MF4(CO), in the gas", "Ions by the loss of X from Hf(CO)X4, in the gas", "Ions by the loss of F from HfF4L (L neutral), in the gas", "Ions by the loss of CO from MF4(CO), in the gas", "Ions by the loss of CO from Hf(CO)X4, in the gas", "Ions by the loss of L from HfF4L (L neutral), in the gas"], "method": {"program": "PySCF 2.15.1, with density fitting. Our own code converges most of its orbitals, by direct minimisation, moves the atoms, and does some of its sums in a faster order.", "structures": "Relaxed in ωB97X-D3(BJ) and def2-TZVP (def2-SVP on C and H past 12 atoms), with core potentials beyond Kr, and with diffuse s and p functions for an anion. Differences of its forces gave the harmonic vibrations. Hirshfeld's charges and spins rest on spherical, spin-restricted Hartree–Fock atoms in their ground configurations, with fractional fillings.", "search": "A neutral's shapes, conformers and spins were searched with the learned potential OrbMol-v2, and then with DFT. Each ion was relaxed in its likely spins, first in def2-SVP, from the neutral's structure, from forms that the potential proposed and, with up to 8 atoms, from stretched and bent ones. It's the lowest form that any start reached, even if its bonds changed. Other isomers weren't searched for, and may lie lower.", "energies": "Differences of single points on those structures, with all electrons and scalar relativity (X2C), in x2c-TZVPPall with diffuse s, p and d functions (on H, x2c-TZVPall with a diffuse s). Each electronic state is the lowest found in ωB97X-D3(BJ), and the other methods start from it. Open shells are unrestricted, and so is a singlet where that was found to lower it. The main method is ωB97M-V, whose VV10 term is added after convergence, and B2GP-PLYP is a double hybrid. Each species has the spin that is lowest in ωB97M-V, unless all three other functionals put another lower. PBE0, and r²SCAN more so, tend to spread a hole or an extra electron too widely, which makes such ions too stable. An anion counts only if it holds its electron, in ωB97M-V and at its own structure, since the energy of one that doesn't depends on the basis.", "CCSD(T)": "On BHandHLYP's determinant of the same state, in x2c-QZVPPall with diffuse s to f functions (on H, x2c-TZVPPall with diffuse s and p). The empty orbitals are cut to the natural ones with fillings over about 10⁻⁴, and MP2 adds the rest. The valence is correlated, with the outer core of groups 1 to 12 and the filled d shell of groups 13 and 14. It isn't extrapolated to a complete basis.", "shared_terms": "Every method's value includes the same spin–orbit shift, from two-component X2C with Boettger's screening, in a split-valence basis, with 30% exact and 70% non-collinear Slater exchange, whose spin part is scaled where a transition metal's spin would otherwise change. In tests that scaling itself lowered a state by up to 0.14 eV (2% of an ionisation energy), and which states had it isn't recorded. The shift can also miss much of a degenerate level's lowering, which matters most in small radicals of heavy metals. Adiabatic values and thresholds are for 0 K, with the same unscaled zero-point energies. Vertical ones have none. An affinity is positive where the anion lies below the neutral.", "neutrals_whose_search_was_refined_in_PBE0-D3(BJ)_in_dft": ["HfF4(CO)", "HfF4", "CO"]}, "checks_against_measurements": ["On 24 measured vertical ionisation energies of transition metals' compounds (d⁰ and d¹⁰ halides and oxides, metallocenes and two carbonyls), ωB97M-V is off by a mean of 0.22 eV (2.3%), which passes the limit of 5% that was set beforehand, as do its trends. It had no case like this one, so this counts as unchecked.", "On 23 measured adiabatic ionisation energies of transition metals' compounds (small oxides, carbonyls, Cp compounds and three monofluorides), ωB97M-V is off by a mean of 0.22 eV (2.9%), which passes the limit of 5% that was set beforehand, as do its trends. It had no case like this one, so this counts as unchecked.", "On 36 measured adiabatic electron affinities of transition metals' compounds (mostly oxides and carbonyls, with only two halides), ωB97M-V is off by a mean of 0.20 eV (9.8%), which passes the limit of 12% that was set beforehand, as do its trends. It had no case like this one, so this counts as unchecked.", "On 14 measured vertical detachment energies (two thirds of them of metal halides' closed-shell anions), ωB97M-V is off by a mean of 0.13 eV (2.7%), but that is too few to judge. It gave no value for 1 more. Its mean signed error is -2.0%, and its largest is 0.22 eV. Its differences between related molecules are 17% off, and 5 of the 5 that are clearly not zero have the right sign. The other methods' mean errors are PBE0-D3(BJ) 11.1% on 14, r²SCAN-D4 15.0% on 14, B2GP-PLYP-D3(BJ) 5.4% on 14, CCSD(T) 1.2% on 14.", "On 16 measured thresholds of dissociative ionisation (of halomethanes, three hydrides and three carbonyls), ωB97M-V is off by a mean of 0.25 eV (2.1%), which passes the limit of 3% that was set beforehand, as do its trends. It had no case like this one, so this counts as unchecked.", "Vertical affinities and the other thresholds have no check of their own."], "check_of_the_search": "120 of these molecules, of up to 25 atoms, were drawn at random and calculated again from other starts, with twice the search. Of 63 main-group ones, 59 kept their ionisation energies and adiabatic affinity within 0.05 eV (about 0.5% of an ionisation energy), and in 1 a value changed by over 0.2 eV or only one search found the ion. Of 57 with a transition metal, 54 kept their ionisation energies and adiabatic affinity within 0.05 eV (about 0.5% of an ionisation energy), and in none a value changed by over 0.2 eV or only one search found the ion.", "check_in_a_second_code": "Psi4 1.11 repeated ωB97M-V's single points for 56 small molecules drawn at random, from its own first guess and with no search for the electronic state. Of 99 adiabatic ionisation energies and affinities, 88 agree within 0.02 eV (about 0.2% of an ionisation energy, or 1% of an affinity), and 9 differ by over 0.1 eV. In 8 of those Psi4's total energies are the higher, as they would be if it stopped in a higher state. The median difference is 0.3 meV. ", "ionisation": {"vertical_ionisation_energy": {"eV": {"ωB97M-V": 14.15, "PBE0-D3(BJ)": 13.62, "r²SCAN-D4": 13.03, "B2GP-PLYP-D3(BJ)": 14.1, "CCSD(T)": 14.49}, "agreement": "They agree on its sign, and span 1.46 eV (10% of ωB97M-V's).", "of_which_eV": {"spin–orbit": 0.0}}, "adiabatic_ionisation_energy": {"the_ion_is": "rearranged", "eV": {"ωB97M-V": 12.44, "PBE0-D3(BJ)": 12.11, "r²SCAN-D4": 12.02, "B2GP-PLYP-D3(BJ)": 12.41, "CCSD(T)": 12.49}, "agreement": "They agree on its sign, and span 0.47 eV (4% of ωB97M-V's).", "of_which_eV": {"zero-point": -0.01, "spin–orbit": 0.0}}, "the_ion's_relaxation_from_the_neutral's_structure_in_ωB97M-V_eV": -1.71, "the_orbital_that_is_emptied_in_ωB97M-V": {"percent_on": {"F 2p": 70, "C 2s": 17, "C 2p": 8}, "rms_radius_Å": 2.0, "without_that_electron_it_is_a": "doublet"}, "notes": ["HfF4(CO)⁺ has 1 stretched or broken Hf–C bond (3.62 Å). Without the long bond, its pieces are HfF4 (Hirshfeld charge +0.58) and CO (Hirshfeld charge +0.42). They share the spin, and are closest at F and C (1.60 Å). DFT tends to favour such a sharing of the charge falsely.", "A spectrum is unlikely to show the adiabatic value, since that form is so unlike the neutral, and a barrier may lie between them.", "In the search's def2-SVP, the lowest form with the neutral's bonds is a doublet 0.7 eV higher, which may not be a minimum."]}, "attachment": {"adiabatic_electron_affinity": {"eV": {"ωB97M-V": 1.1, "PBE0-D3(BJ)": 1.3, "r²SCAN-D4": 1.36, "B2GP-PLYP-D3(BJ)": 1.11, "CCSD(T)": 1.05}, "agreement": "They agree on its sign, and span 0.31 eV (28% of ωB97M-V's).", "of_which_eV": {"zero-point": 0.02, "spin–orbit": -0.01}}, "anion's_vertical_detachment_energy": {"eV": {"ωB97M-V": 2.47, "PBE0-D3(BJ)": 2.63, "r²SCAN-D4": 2.57, "B2GP-PLYP-D3(BJ)": 2.38, "CCSD(T)": 2.33}, "agreement": "They agree on its sign, and span 0.30 eV (12% of ωB97M-V's).", "of_which_eV": {"spin–orbit": 0.0}}, "the_extra_electron's_orbital_in_the_relaxed_anion_in_ωB97M-V": {"percent_on": {"C 2p": 49, "O 2p": 23, "Hf 5d": 17, "beyond the free atoms' filled and partly filled shells": 6}, "rms_radius_Å": 1.6, "without_that_electron_it_is_a": "singlet"}, "notes": ["At the neutral's structure, HfF4(CO)⁻ isn't bound in these calculations, so no vertical affinity is given."]}, "breaking": {"a_threshold_is": "The least energy that an electron has to bring, for two parts at rest in their lowest forms. An ion can appear later than that, since no barrier or rate of breaking is calculated, and attachment happens only at the molecule's resonances, which aren't calculated either. A negative threshold means that the step gives out energy. To break a bond into neutrals or an ion pair, an electron usually has to excite the molecule first, which can take several eV more than the energy given. Only the breaks that are listed were calculated, and another, such as one within a ligand or the loss of H2 or HX, may need less.", "breaks": [{"parts": [{"species": "HfF3(CO)", "name": "carbonyltrifluorohafnium", "spins": {"HfF3(CO)": "doublet", "HfF3(CO)⁺": "singlet", "HfF3(CO)⁻": "triplet"}, "in_ωB97M-V_eV": {"adiabatic ionisation energy": 7.18, "adiabatic electron affinity": 1.46}}, {"species": "F", "name": "fluorine atom", "spins": {"F": "doublet", "F⁺": "triplet", "F⁻": "singlet"}, "in_ωB97M-V_eV": {"adiabatic ionisation energy": 17.43, "adiabatic electron affinity": 3.34}}], "thresholds": [{"bond dissociation energy at 0 K": "HfF4(CO) → HfF3(CO) + F", "eV": {"ωB97M-V": 6.63, "PBE0-D3(BJ)": 6.23, "r²SCAN-D4": 6.33, "B2GP-PLYP-D3(BJ)": 6.62, "CCSD(T)": 6.76}, "agreement": "They agree on its sign, and span 0.53 eV (8% of ωB97M-V's).", "of_which_eV": {"zero-point": -0.06, "spin–orbit": -0.03}}, {"dissociative ionisation": "e⁻ + HfF4(CO) → HfF3(CO)⁺ + F + 2 e⁻", "eV": {"ωB97M-V": 13.81, "PBE0-D3(BJ)": 13.64, "r²SCAN-D4": 13.79, "B2GP-PLYP-D3(BJ)": 13.77, "CCSD(T)": 13.82}, "agreement": "They agree on its sign, and span 0.18 eV (1% of ωB97M-V's).", "of_which_eV": {"zero-point": -0.04, "spin–orbit": -0.01}, "dissociation_energy_of_HfF4(CO)⁺_into_these_in_ωB97M-V_eV": 1.37}, {"dissociative ionisation": "e⁻ + HfF4(CO) → HfF3(CO) + F⁺ + 2 e⁻", "eV": {"ωB97M-V": 24.06, "PBE0-D3(BJ)": 23.66, "r²SCAN-D4": 23.85, "B2GP-PLYP-D3(BJ)": 23.99, "CCSD(T)": 24.08}, "agreement": "They agree on its sign, and span 0.42 eV (2% of ωB97M-V's).", "of_which_eV": {"zero-point": -0.06, "spin–orbit": -0.03}, "dissociation_energy_of_HfF4(CO)⁺_into_these_in_ωB97M-V_eV": 11.62}, {"dissociative attachment": "e⁻ + HfF4(CO) → HfF3(CO)⁻ + F", "eV": {"ωB97M-V": 5.17, "PBE0-D3(BJ)": 4.64, "r²SCAN-D4": 4.73, "B2GP-PLYP-D3(BJ)": 5.16, "CCSD(T)": 5.28}, "agreement": "They agree on its sign, and span 0.64 eV (12% of ωB97M-V's).", "of_which_eV": {"zero-point": -0.08, "spin–orbit": 0.0}, "dissociation_energy_of_HfF4(CO)⁻_into_these_in_ωB97M-V_eV": 6.27}, {"dissociative attachment": "e⁻ + HfF4(CO) → HfF3(CO) + F⁻", "eV": {"ωB97M-V": 3.3, "PBE0-D3(BJ)": 3.01, "r²SCAN-D4": 3.04, "B2GP-PLYP-D3(BJ)": 3.26, "CCSD(T)": 3.42}, "agreement": "They agree on its sign, and span 0.41 eV (12% of ωB97M-V's).", "of_which_eV": {"zero-point": -0.06, "spin–orbit": -0.03}, "dissociation_energy_of_HfF4(CO)⁻_into_these_in_ωB97M-V_eV": 4.39}, {"ion pair": "e⁻ + HfF4(CO) → HfF3(CO)⁺ + F⁻ + e⁻", "eV": {"ωB97M-V": 10.47, "PBE0-D3(BJ)": 10.42, "r²SCAN-D4": 10.51, "B2GP-PLYP-D3(BJ)": 10.42, "CCSD(T)": 10.48}, "agreement": "They agree on its sign, and span 0.09 eV (1% of ωB97M-V's).", "of_which_eV": {"zero-point": -0.04, "spin–orbit": 0.0}}]}, {"parts": [{"species": "HfF4", "name": "hafnium tetrafluoride", "spins": {"HfF4": "singlet", "HfF4⁺": "doublet", "HfF4⁻": "doublet"}, "in_ωB97M-V_eV": {"adiabatic ionisation energy": 14.04, "adiabatic electron affinity": 0.38}}, {"species": "CO", "name": "carbon monoxide", "spins": {"CO": "singlet", "CO⁺": "doublet"}, "in_ωB97M-V_eV": {"adiabatic ionisation energy": 14.21}, "notes": ["No form of CO⁻ was found that holds its electron and lies less than 1 eV above CO, in ωB97X-D3(BJ) and without zero-point energy."]}], "thresholds": [{"bond dissociation energy at 0 K": "HfF4(CO) → HfF4 + CO", "eV": {"ωB97M-V": 0.3, "PBE0-D3(BJ)": 0.29, "r²SCAN-D4": 0.32, "B2GP-PLYP-D3(BJ)": 0.34, "CCSD(T)": 0.29}, "agreement": "They agree on its sign, and span 0.05 eV (17% of ωB97M-V's).", "of_which_eV": {"zero-point": -0.05, "spin–orbit": 0.0}}, {"dissociative ionisation": "e⁻ + HfF4(CO) → HfF4⁺ + CO + 2 e⁻", "eV": {"ωB97M-V": 14.33, "PBE0-D3(BJ)": 14.17, "r²SCAN-D4": 14.04, "B2GP-PLYP-D3(BJ)": 14.6, "CCSD(T)": 14.63}, "agreement": "They agree on its sign, and span 0.59 eV (4% of ωB97M-V's).", "of_which_eV": {"zero-point": -0.07, "spin–orbit": 0.03}, "dissociation_energy_of_HfF4(CO)⁺_into_these_in_ωB97M-V_eV": 1.89}, {"dissociative ionisation": "e⁻ + HfF4(CO) → HfF4 + CO⁺ + 2 e⁻", "eV": {"ωB97M-V": 14.51, "PBE0-D3(BJ)": 14.27, "r²SCAN-D4": 14.15, "B2GP-PLYP-D3(BJ)": 14.37, "CCSD(T)": 14.29}, "agreement": "They agree on its sign, and span 0.36 eV (2% of ωB97M-V's).", "of_which_eV": {"zero-point": -0.05, "spin–orbit": 0.0}, "dissociation_energy_of_HfF4(CO)⁺_into_these_in_ωB97M-V_eV": 2.07}, {"dissociative attachment": "e⁻ + HfF4(CO) → HfF4⁻ + CO", "eV": {"ωB97M-V": -0.08, "PBE0-D3(BJ)": -0.11, "r²SCAN-D4": -0.11, "B2GP-PLYP-D3(BJ)": -0.06, "CCSD(T)": -0.12}, "agreement": "They agree on its sign, and span 0.06 eV (75% of ωB97M-V's).", "of_which_eV": {"zero-point": -0.09, "spin–orbit": 0.05}, "dissociation_energy_of_HfF4(CO)⁻_into_these_in_ωB97M-V_eV": 1.01}, {"ion pair": "e⁻ + HfF4(CO) → HfF4⁻ + CO⁺ + e⁻", "eV": {"ωB97M-V": 14.13, "PBE0-D3(BJ)": 13.86, "r²SCAN-D4": 13.72, "B2GP-PLYP-D3(BJ)": 13.97, "CCSD(T)": 13.88}, "agreement": "They agree on its sign, and span 0.41 eV (3% of ωB97M-V's).", "of_which_eV": {"zero-point": -0.09, "spin–orbit": 0.05}}]}], "notes": ["In ωB97M-V the lowest dissociative ionisation here is e⁻ + HfF4(CO) → HfF3(CO)⁺ + F + 2 e⁻, at 13.81 eV. It's the lowest in the other methods too.", "In ωB97M-V the lowest dissociative attachment here is e⁻ + HfF4(CO) → HfF4⁻ + CO, at -0.08 eV. It's the lowest in the other methods too."]}, "structures": [{"species": "HfF4(CO)", "spin": "singlet", "in_ωB97X-D3(BJ)": {"parts": [{"part": "Hf", "count": 1, "Hirshfeld_charge_e": 0.93}, {"part": "F", "count": 3, "distances_Å": {"Hf–F": 1.917}, "Hirshfeld_charge_e": -0.28}, {"part": "F", "count": 1, "distances_Å": {"Hf–F": 1.904}, "Hirshfeld_charge_e": -0.27}, {"part": "CO", "count": 1, "distances_Å": {"Hf–C": 2.685}, "Hirshfeld_charge_e": 0.17}], "angles_degrees": {"C–Hf–F": [76, 77, 180], "F–Hf–F": [103, 104, 115]}, "zero_point_energy_eV": 0.403, "harmonic_wavenumbers_cm⁻¹": "58 60 139 144 147 178 179 190 277 277 630 630 631 662 2305", "atoms_Å": "Hf 0.000 0.000 0.000; F -1.224 -1.432 -0.355; F 1.842 -0.523 0.084; F -0.090 1.062 -1.578; F -0.555 1.207 1.382; C 0.118 -1.494 2.227; O 0.162 -2.117 3.156"}}, {"species": "HfF4(CO)⁺", "spin": "doublet", "⟨S²⟩_in_ωB97M-V": 0.76, "starts_relaxed": {"by the learned potential": 20, "by DFT": 8}, "in_ωB97X-D3(BJ)": {"parts": [{"part": "Hf", "count": 1, "Hirshfeld_charge_e": 1.23, "Hirshfeld_spin": 0.02}, {"part": "F", "count": 3, "distances_Å": {"Hf–F": 1.865}, "Hirshfeld_charge_e": -0.21, "Hirshfeld_spin": 0.0}, {"part": "F", "count": 1, "distances_Å": {"Hf–F": 2.149}, "Hirshfeld_charge_e": -0.03, "Hirshfeld_spin": 0.23}, {"part": "CO", "count": 1, "distances_Å": {"Hf–C": 3.622}, "Hirshfeld_charge_e": 0.42, "Hirshfeld_spin": 0.74}], "angles_degrees": {"C–Hf–F": [13, 98, 99, 122], "F–Hf–F": [105, 106, 109, 112, 113]}, "zero_point_energy_eV": 0.394, "harmonic_wavenumbers_cm⁻¹": "20 39 50 111 117 129 168 171 214 387 629 705 707 727 2184", "atoms_Å": "Hf 0.000 0.000 0.000; F -1.674 -0.736 -0.365; F 0.926 -1.367 1.375; F 1.069 0.136 -1.521; F -0.143 1.617 0.919; C 0.917 -2.141 2.774; O 1.703 -2.861 3.132"}}, {"species": "HfF4(CO)⁻", "spin": "doublet", "⟨S²⟩_in_ωB97M-V": 0.75, "starts_relaxed": {"by the learned potential": 20, "by DFT": 9}, "in_ωB97X-D3(BJ)": {"parts": [{"part": "Hf", "count": 1, "Hirshfeld_charge_e": 0.67, "Hirshfeld_spin": 0.25}, {"part": "F", "count": 2, "distances_Å": {"Hf–F": 1.98}, "Hirshfeld_charge_e": -0.34, "Hirshfeld_spin": 0.01}, {"part": "F", "count": 2, "distances_Å": {"Hf–F": 1.96}, "Hirshfeld_charge_e": -0.33, "Hirshfeld_spin": 0.01}, {"part": "CO", "count": 1, "distances_Å": {"Hf–C": 2.25}, "Hirshfeld_charge_e": -0.33, "Hirshfeld_spin": 0.71}], "angles_degrees": {"C–Hf–F": [82, 122, 126], "F–Hf–F": [94, 95, 112, 165]}, "zero_point_energy_eV": 0.379, "harmonic_wavenumbers_cm⁻¹": "40 100 127 146 176 184 197 206 364 395 532 538 559 587 1964", "atoms_Å": "Hf 0.000 0.000 0.000; F 1.679 0.991 -0.343; F -1.091 1.198 -1.103; F -1.407 -1.387 0.118; F -0.076 0.468 1.901; C 1.220 -1.730 -0.762; O 1.849 -2.627 -1.186"}}], "run_times": ["ωB97X-D3(BJ) relaxations of a neutral species, with its vibrations, and its single points in four functionals and with spin–orbit coupling, and its ions at that structure, its Hartree–Fock orbitals and its dipole in small fields, in PySCF, 2 runs (6 to 7 atoms): 809 to 984 s each on 8 vCPUs (AMD EPYC).", "CCSD(T) in a quadruple-zeta basis, in PySCF, 5 runs (7 atoms): 643 to 2,126 s each on 32 vCPUs (AMD EPYC, Intel Xeon).", "search over the ions' shapes, conformers and spins, with the learned potential OrbMol-v2, 3 runs (5 to 7 atoms): 17 to 30 s each on 4 vCPUs (AMD EPYC).", "ωB97X-D3(BJ) relaxations of a cation, with its vibrations, and its single points in four functionals and with spin–orbit coupling, in PySCF, 2 runs (6 to 7 atoms): 362 to 712 s each on 8 vCPUs (AMD EPYC).", "ωB97X-D3(BJ) relaxations of an anion, with its vibrations, and its single points in four functionals and with spin–orbit coupling, in PySCF, 2 runs (6 to 7 atoms): 1,091 to 1,360 s each on 8 vCPUs (AMD EPYC, Intel Xeon).", "search over shapes, conformers and spins, with the learned potential OrbMol-v2 (6 atoms): 22 s on 4 vCPUs (AMD EPYC).", "CCSD(T) in a quadruple-zeta basis, in PySCF, 11 runs (5 to 6 atoms): 171 to 1,891 s each on 16 vCPUs (AMD EPYC, Intel Xeon).", "ωB97X-D3(BJ) relaxations of a neutral species, with its vibrations, and its single points in four functionals and with spin–orbit coupling, and its ions at that structure, its Hartree–Fock orbitals and its dipole in small fields, in PySCF, 3 runs (1 to 5 atoms): 14 to 573 s each on 4 vCPUs (AMD EPYC).", "CCSD(T) in a quadruple-zeta basis, in PySCF, 5 runs (1 to 2 atoms): 7 to 11 s each on 4 vCPUs (AMD EPYC).", "ωB97X-D3(BJ) relaxations of a cation, with its vibrations, and its single points in four functionals and with spin–orbit coupling, in PySCF, 3 runs (1 to 5 atoms): 10 to 1,082 s each on 4 vCPUs (AMD EPYC).", "ωB97X-D3(BJ) relaxations of an anion, with its vibrations, and its single points in four functionals and with spin–orbit coupling, in PySCF, 2 runs (1 to 5 atoms): 13 to 763 s each on 4 vCPUs (AMD EPYC).", "ωB97X-D3(BJ) relaxations of an anion, in PySCF (2 atoms): 14 s on 4 vCPUs (AMD EPYC)."]}